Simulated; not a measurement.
{"formula": "V5W4Al", "space_group": "P4/mmm", "property": "relaxed structure and formation energy", "method": {"name": "r²SCAN", "program": "our DFT code", "known_error": "On magnetic metals in our tests, it missed measured formation enthalpies by 0.08 eV per atom and volumes by 2% on average. Its competing phases and elements may have used any of our builds. Put on one zero, their energies agreed within 0.13 meV per atom in nine of ten, but about one magnetic run in fifty ended in another state."}, "notes": ["A learned potential took the relaxation's first steps, and DFT finished it. No distortion of lower symmetry was looked for, except any that an order of spins or orbitals brings, so the crystal may be unstable against one.", "The values with spin–orbit coupling rest on a further run, with no atom moved and the spins started along c. All the others leave it out. In our tests on six compounds, our DFT code and VASP differed by 0.01 eV per atom on average in the coupling's effect on the formation energy.", "The hull is built from a list of measured and predicted phases of these elements, in the same method. Most of those were relaxed by a learned potential and then loosely by DFT, which in a few left the potential's cell as it was.", "In our tests the cohesive energies of 22 transition metals missed by 0.4 eV per atom on average, and a compound carries its elements' errors in proportion.", "The states at the Fermi level are averaged over about 0.1 eV.", "A label such as V1 counts that element's sites, in the structure's order.", "The formation energy is relative to bcc V, bcc W and fcc Al.", "Our list of phases has no other structure of this formula, so none was compared."], "caution": "Some of these results are doubtful; see the notes after them.", "structure": {"cell": {"a": 3.101, "c": 15.024}, "sites": [["V", "1a", 0, 0, 0], ["V", "2g", 0, 0, 0.2017], ["V", "2g", 0, 0, 0.3983], ["W", "2h", 0.5, 0.5, 0.1014], ["W", "2h", 0.5, 0.5, 0.3051], ["Al", "1d", 0.5, 0.5, 0.5]], "relaxed_in": "r²SCAN", "before_relaxation": {"source": "a calculated one from the Alexandria database", "space_group": "P4/mmm", "cell": {"a": 3.12, "c": 15.049}, "sites": [["V", "1a", 0, 0, 0], ["V", "2g", 0, 0, 0.2027], ["V", "2g", 0, 0, 0.4], ["W", "2h", 0.5, 0.5, 0.1016], ["W", "2h", 0.5, 0.5, 0.3064], ["Al", "1d", 0.5, 0.5, 0.5]]}}, "values": {"formation_energy_eV_per_atom": -0.118, "energy_above_hull_meV_per_atom": 51, "cohesive_energy_eV_per_atom": 6.0, "band_gap_eV": 0.0, "states_at_fermi_level_per_eV_per_atom": 0.62, "unenhanced_sommerfeld_coefficient_mJ_per_K2_per_mol_of_atoms": 1.47, "density_g_per_cm3": 11.69, "volume_Å3_per_atom": 14.45, "magnetic_order": "antiferromagnetic", "kind_of_order_is_decided_in_this_method": true, "net_moment_μB_per_formula_unit": 0.0, "formation_energy_with_spin_orbit_eV_per_atom": -0.107, "band_gap_with_spin_orbit_eV": 0.0, "states_at_fermi_level_with_spin_orbit_per_eV_per_atom": 0.63, "dimensions_of_bonding": 3, "is_polar": false, "nearest_neighbours_Å": {"V–W": 2.6, "V–Al": 2.67}, "neighbours": {"V1": "8 W at 2.67 Å and 6 V (2 at 3.03 and 4 at 3.10 Å)", "V2": "8 W (4 at 2.66 and 4 at 2.69 Å) and 6 V (1 at 2.95, 1 at 3.03 and 4 at 3.10 Å)", "V3": "4 W at 2.60 Å, 4 Al at 2.67 Å and 6 V (1 at 2.95, 1 at 3.06 and 4 at 3.10 Å)", "W1": "8 V (4 at 2.66 and 4 at 2.67 Å) and 6 W (1 at 3.05, 1 at 3.06 and 4 at 3.10 Å)", "W2": "8 V (4 at 2.60 and 4 at 2.69 Å), 1 Al at 2.93 Å and 5 W (1 at 3.06 and 4 at 3.10 Å)", "Al": "8 V at 2.67 Å, 2 W at 2.93 Å and 4 Al at 3.10 Å"}, "lowest_mixture_of_other_formulas": [{"formula": "VW2", "space_group": "I4/mmm", "share_of_atoms": 0.6, "formation_energy_eV_per_atom": -0.096, "structure_is_from": "OQMD"}, {"formula": "V3Al", "space_group": "Fm-3m", "share_of_atoms": 0.4, "formation_energy_eV_per_atom": -0.278, "structure_is_from": "our own calculations"}], "energy_above_that_mixture_meV_per_atom": 51}, "notes_on_the_results": {"notes": ["DFT often gives a metal weak moments that the real one lacks, so this one's may not be real."]}, "run_times": {"relaxation_and_ground_state": ["The learned potential PET-OMat, first guess at the structure, which DFT may not use (10 atoms): 7 s on 4 vCPUs (Intel Xeon).", "Our DFT code, r²SCAN single point, 9 runs (10 atoms): from 8 s (256 k-points, light settings) to 25 s (256 k-points, spin-polarised, light settings) on 4 vCPUs (AMD EPYC), summing to 2.5 min.", "Our DFT code, r²SCAN single point, 4 runs (spin-polarised): from 13 s (20 atoms, 128 k-points, light settings) to 23 s (10 atoms, 676 k-points) on 16 vCPUs (AMD EPYC), summing to 67 s.", "Our DFT code, r²SCAN relaxation, 3 runs (10 atoms, 288 k-points, 5 steps): from 10 s to 20 s (spin-polarised) on 16 vCPUs (AMD EPYC), summing to 40 s.", "Our DFT code, r²SCAN single point with band energies (10 atoms, 676 k-points, bands at 162 k-points, spin-polarised): 28 s on 16 vCPUs (AMD EPYC).", "Our DFT code, r²SCAN single point with density of states (10 atoms, 162 k-points, 1,296-point k-mesh for the density of states, spin-polarised): 16 s on 16 vCPUs (AMD EPYC).", "Our DFT code, r²SCAN+SOC single point with density of states (10 atoms, 162 k-points, 1,296-point k-mesh for the density of states): 37 s on 16 vCPUs (AMD EPYC).", "Together these used 61 vCPU-minutes."]}}